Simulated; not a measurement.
{"formula": "BaGaF5", "space_group": "P2_12_12_1", "property": "phonon spectrum", "method": {"name": "harmonic phonons by finite displacements in r²SCAN", "program": "The DFT code for the forces and phonopy 4.13 for the interpolation, with our own scripts for the force constants and sums", "known_error": "In our tests of r²SCAN on insulators without moments, the highest optical frequency at Γ, without any longitudinal shift, was typically 1.3% from the measured one (91 crystals) and the entropy at 298 K 1.2% (62), with nine in ten within about 6 and 4%, but one soft polar mode was 30% too low."}, "notes": ["The force constants are from frozen waves at 8 distinct wavevectors, on a superlattice that is at least 9 Å across.", "The LO–TO splitting is from Born charges and ε∞ found by perturbation theory with r²SCAN.", "The optical frequencies at Γ are without the shift of the longitudinal modes.", "On a superlattice under 10 Å across the displacements may be off by 5% or more, since it has few of the long waves on which they rest.", "The sums over the modes are given whether or not the crystal survives to each temperature, and leave out anharmonicity and thermal expansion.", "An instability between the calculated wavevectors could be missed, as could a weak one to a uniform strain.", "The Debye temperature is that of a Debye spectrum with the same mean frequency, and can lie far from the usual one, which rests on the sound waves.", "The dispersion's lines are in the reciprocal axes of the conventional cell, and run from Γ up to the wave that doubles the primitive cell. A point with * is interpolated, which is least sure for the lowest branches, and can make a real mode imaginary. At ζ = 0 the longitudinal modes have their shift for that direction. On a superlattice under 10 Å across, a low mode with * can be off by half or more, as one was in our test of HfVGe.", "Wavevectors q are in the reciprocal axes of the conventional cell.", "The remaining notes are on the crystal's structure and ground state.", "The gap of a halide in r²SCAN is typically 25 to 35% too narrow, by our tests."], "caution": "The crystal's structure or ground state is in some doubt; see the notes after the results.", "structure": {"cell": {"a": 4.93, "b": 5.679, "c": 13.933}, "sites": [["Ba", "4a", 0.2243, 0.1561, 0.1586], ["Ga", "4a", 0.1802, 0.1428, 0.4152], ["F", "4a", 0.0158, 0.8619, 0.002], ["F", "4a", 0.0356, 0.8945, 0.4846], ["F", "4a", 0.1189, 0.648, 0.1701], ["F", "4a", 0.1612, 0.0731, 0.8295], ["F", "4a", 0.1905, 0.6018, 0.8447]], "relaxed_in": "r²SCAN", "starting_structure": "a measured one from the Crystallography Open Database"}, "values": {"has_imaginary_modes": false, "highest_frequency_cm-1": 595, "optical_frequencies_at_gamma_cm-1": [38, 46, 52, 60, 74, 75, 80, 83, 91, 101, 102, 105, 106, 107, 111, 114, 114, 116, 118, 123, 126, 128, 131, 139, 139, 158, 163, 165, 173, 182, 183, 186, 188, 209, 211, 214, 218, 226, 229, 247, 248, 253, 261, 261, 265, 266, 274, 283, 286, 293, 297, 300, 307, 312, 315, 328, 330, 333, 344, 353, 361, 392, 394, 401, 406, 436, 443, 450, 459, 479, 486, 493, 504, 536, 537, 539, 551, 558, 563, 570, 588], "highest_longitudinal_frequency_at_gamma_cm-1": 595, "frequencies_at_zone_boundary_cm-1": {"q = (0, 0, 1/2)": [24, 24, 26, 26, 56, 56, 67, 67, 69, 69, 86, 86, 101, 101, 103, 103, 109, 109, 117, 117, 121, 121, 128, 128, 133, 133, 143, 143, 164, 164, 170, 170, 184, 184, 187, 187, 211, 211, 217, 217, 227, 227, 246, 246, 262, 262, 265, 265, 268, 268, 291, 291, 297, 297, 312, 312, 318, 318, 329, 329, 347, 347, 362, 362, 395, 395, 400, 400, 443, 443, 451, 451, 483, 483, 507, 507, 538, 538, 553, 553, 561, 561, 588, 588], "q = (1/2, 1/2, 0)": [51, 51, 61, 61, 68, 68, 82, 82, 85, 85, 94, 94, 106, 106, 108, 108, 114, 114, 121, 121, 134, 134, 137, 137, 141, 141, 150, 150, 158, 158, 163, 163, 174, 174, 179, 179, 209, 209, 214, 214, 238, 238, 240, 240, 252, 252, 256, 256, 280, 280, 281, 281, 299, 299, 308, 308, 321, 321, 321, 321, 348, 348, 353, 353, 411, 411, 421, 421, 450, 450, 468, 468, 486, 486, 493, 493, 538, 538, 538, 538, 560, 560, 561, 561], "q = (1/2, 1/2, 1/2)": [55, 55, 55, 55, 79, 79, 79, 79, 86, 86, 86, 86, 107, 107, 107, 107, 118, 118, 118, 118, 135, 135, 135, 135, 146, 146, 146, 146, 160, 160, 160, 160, 177, 177, 177, 177, 212, 212, 212, 212, 239, 239, 239, 239, 254, 254, 254, 254, 280, 280, 280, 280, 304, 304, 304, 304, 321, 321, 321, 321, 351, 351, 351, 351, 415, 415, 415, 415, 459, 459, 459, 459, 490, 490, 490, 490, 538, 538, 538, 538, 560, 560, 560, 560], "q = (0, 1/2, 0)": [60, 60, 73, 73, 74, 74, 75, 75, 77, 77, 87, 87, 96, 96, 111, 111, 117, 117, 121, 121, 127, 127, 134, 134, 140, 140, 150, 150, 166, 166, 176, 176, 181, 181, 185, 185, 207, 207, 216, 216, 233, 233, 254, 254, 256, 256, 262, 262, 264, 264, 283, 283, 300, 300, 308, 308, 312, 312, 326, 326, 342, 342, 360, 360, 399, 399, 411, 411, 448, 448, 465, 465, 479, 479, 501, 501, 537, 537, 553, 553, 569, 569, 573, 573], "q = (0, 1/2, 1/2)": [62, 62, 65, 65, 74, 74, 75, 75, 82, 82, 85, 85, 101, 101, 108, 108, 119, 119, 124, 124, 128, 128, 129, 129, 141, 141, 147, 147, 168, 168, 175, 175, 181, 181, 184, 184, 209, 209, 214, 214, 234, 234, 256, 256, 257, 257, 262, 262, 263, 263, 283, 283, 304, 304, 310, 310, 315, 315, 315, 315, 345, 345, 359, 359, 400, 400, 408, 408, 453, 453, 461, 461, 480, 480, 501, 501, 536, 536, 553, 553, 567, 567, 575, 575], "q = (1/2, 0, 0)": [65, 65, 72, 72, 75, 75, 78, 78, 85, 85, 89, 89, 98, 98, 105, 105, 113, 113, 117, 117, 120, 120, 128, 128, 140, 140, 143, 143, 156, 156, 165, 165, 168, 168, 175, 175, 214, 214, 218, 218, 240, 240, 242, 242, 252, 252, 256, 256, 277, 277, 290, 290, 300, 300, 308, 308, 320, 320, 325, 325, 338, 338, 347, 347, 400, 400, 412, 412, 454, 454, 469, 469, 486, 486, 497, 497, 539, 539, 546, 546, 561, 561, 564, 564], "q = (1/2, 0, 1/2)": [67, 67, 67, 67, 79, 79, 80, 80, 84, 84, 87, 87, 97, 97, 106, 106, 114, 114, 116, 116, 121, 121, 128, 128, 137, 137, 144, 144, 160, 160, 164, 164, 171, 171, 172, 172, 216, 216, 217, 217, 241, 241, 242, 242, 254, 254, 254, 254, 282, 282, 287, 287, 299, 299, 307, 307, 321, 321, 325, 325, 339, 339, 347, 347, 404, 404, 407, 407, 458, 458, 465, 465, 491, 491, 493, 493, 540, 540, 545, 545, 562, 562, 563, 563]}, "dispersion_cm-1": {"(ζ, 0, 0)": {"ζ = 0": [0, 0, 0, 38, 46, 52, 60, 75, 76, 80, 91, 91, 101, 102, 105, 106, 109, 111, 114, 116, 118, 119, 123, 126, 131, 139, 139, 140, 158, 163, 165, 173, 182, 183, 187, 188, 209, 211, 214, 218, 226, 247, 248, 253, 261, 261, 263, 265, 266, 283, 286, 293, 296, 297, 307, 310, 313, 324, 328, 330, 333, 344, 360, 361, 392, 394, 401, 406, 436, 443, 452, 459, 479, 493, 504, 529, 536, 537, 546, 558, 560, 563, 570, 588], "ζ = 1/4*": [36, 46, 50, 61, 62, 62, 66, 77, 80, 84, 89, 93, 96, 104, 105, 108, 111, 113, 116, 117, 120, 122, 126, 127, 130, 138, 141, 142, 157, 163, 163, 169, 175, 177, 180, 185, 210, 214, 214, 220, 238, 245, 246, 249, 250, 257, 260, 262, 263, 283, 289, 292, 297, 300, 306, 312, 314, 317, 327, 330, 338, 340, 350, 355, 398, 400, 401, 411, 445, 448, 452, 471, 485, 490, 499, 516, 537, 539, 547, 555, 557, 563, 567, 570], "ζ = 1/2": [65, 65, 72, 72, 75, 75, 78, 78, 85, 85, 89, 89, 98, 98, 105, 105, 113, 113, 117, 117, 120, 120, 128, 128, 140, 140, 143, 143, 156, 156, 165, 165, 168, 168, 175, 175, 214, 214, 218, 218, 240, 240, 242, 242, 252, 252, 256, 256, 277, 277, 290, 290, 300, 300, 308, 308, 320, 320, 325, 325, 338, 338, 347, 347, 400, 400, 412, 412, 454, 454, 469, 469, 486, 486, 497, 497, 539, 539, 546, 546, 561, 561, 564, 564]}, "(0, ζ, 0)": {"ζ = 0": [0, 0, 0, 38, 46, 52, 60, 74, 76, 80, 83, 91, 102, 105, 106, 107, 110, 111, 114, 114, 116, 123, 126, 128, 131, 137, 139, 144, 158, 165, 173, 174, 183, 186, 188, 188, 209, 214, 218, 218, 226, 229, 247, 248, 253, 261, 262, 265, 266, 274, 283, 293, 297, 300, 302, 308, 313, 315, 330, 333, 344, 351, 353, 362, 392, 394, 401, 406, 436, 450, 450, 459, 479, 486, 493, 536, 537, 539, 545, 551, 558, 570, 572, 595], "ζ = 1/4*": [32, 40, 51, 56, 61, 65, 68, 78, 82, 84, 87, 89, 98, 104, 106, 106, 110, 112, 115, 118, 121, 122, 130, 136, 138, 139, 144, 148, 159, 170, 172, 175, 183, 183, 185, 188, 207, 212, 214, 219, 229, 232, 249, 250, 257, 259, 262, 264, 265, 269, 281, 290, 296, 303, 304, 309, 312, 314, 325, 331, 342, 345, 359, 360, 395, 402, 402, 408, 444, 447, 452, 466, 479, 484, 495, 522, 533, 545, 548, 555, 557, 570, 571, 585], "ζ = 1/2": [60, 60, 73, 73, 74, 74, 75, 75, 77, 77, 87, 87, 96, 96, 111, 111, 117, 117, 121, 121, 127, 127, 134, 134, 140, 140, 150, 150, 166, 166, 176, 176, 181, 181, 185, 185, 207, 207, 216, 216, 233, 233, 254, 254, 256, 256, 262, 262, 264, 264, 283, 283, 300, 300, 308, 308, 312, 312, 326, 326, 342, 342, 360, 360, 399, 399, 411, 411, 448, 448, 465, 465, 479, 479, 501, 501, 537, 537, 553, 553, 569, 569, 573, 573]}, "(0, 0, ζ)": {"ζ = 0": [0, 0, 0, 38, 46, 53, 60, 74, 75, 80, 83, 91, 101, 102, 105, 106, 107, 114, 114, 116, 118, 123, 126, 128, 131, 131, 139, 146, 163, 165, 168, 173, 182, 185, 186, 188, 211, 213, 214, 218, 226, 229, 247, 248, 261, 261, 261, 265, 267, 274, 286, 293, 297, 300, 307, 313, 315, 328, 329, 333, 335, 353, 361, 363, 392, 394, 401, 406, 436, 443, 450, 459, 479, 486, 504, 510, 536, 539, 551, 558, 558, 563, 588, 588], "ζ = 1/4*": [13, 13, 29, 34, 38, 59, 63, 71, 73, 77, 82, 91, 100, 102, 103, 104, 107, 109, 116, 118, 121, 123, 126, 130, 130, 132, 141, 145, 162, 167, 167, 172, 183, 184, 187, 188, 211, 212, 216, 218, 226, 229, 246, 247, 261, 262, 262, 265, 267, 272, 288, 293, 296, 298, 309, 313, 315, 325, 328, 330, 341, 351, 361, 363, 393, 395, 400, 404, 438, 445, 448, 457, 480, 485, 505, 509, 537, 539, 552, 555, 560, 562, 588, 588], "ζ = 1/2": [24, 24, 26, 26, 56, 56, 67, 67, 69, 69, 86, 86, 101, 101, 103, 103, 109, 109, 117, 117, 121, 121, 128, 128, 133, 133, 143, 143, 164, 164, 170, 170, 184, 184, 187, 187, 211, 211, 217, 217, 227, 227, 246, 246, 262, 262, 265, 265, 268, 268, 291, 291, 297, 297, 312, 312, 318, 318, 329, 329, 347, 347, 362, 362, 395, 395, 400, 400, 443, 443, 451, 451, 483, 483, 507, 507, 538, 538, 553, 553, 561, 561, 588, 588]}}, "density_of_states": {"bin_width_cm-1": 40, "percent_of_modes": [1, 9, 13, 12, 8, 6, 10, 10, 7, 1, 4, 5, 5, 6, 3]}, "mean_frequency_cm-1": 261, "mean_frequency_by_element_cm-1": {"Ba": 96, "Ga": 261, "F": 294}, "debye_temperature_of_the_mean_frequency_K": 500, "widest_gap_cm-1": 29, "branch_groups": [{"branches": 36, "range_cm-1": [0, 189], "kinetic_energy_percent": {"F": 52, "Ba": 32, "Ga": 15}}, {"branches": 28, "range_cm-1": [206, 363], "kinetic_energy_percent": {"F": 85, "Ga": 14}}, {"branches": 4, "range_cm-1": [392, 421], "kinetic_energy_percent": {"F": 97}}, {"branches": 16, "range_cm-1": [436, 595], "kinetic_energy_percent": {"F": 83, "Ga": 16}}], "zero_point_energy_meV_per_atom": 48.5, "vibrational_free_energy_meV_per_atom": {"50 K": 48, "100 K": 45, "200 K": 31, "298 K": 8, "600 K": -101, "1000 K": -305}, "vibrational_entropy_J_per_K_mol_atoms": {"50 K": 2.6, "100 K": 8.1, "200 K": 18.4, "298 K": 26.4, "600 K": 42.3, "1000 K": 54.7}, "isochoric_heat_capacity_J_per_K_mol_atoms": {"50 K": 5.1, "100 K": 11.3, "200 K": 18.3, "298 K": 21.3, "600 K": 23.9, "1000 K": 24.6}, "isochoric_specific_heat_at_298_K_J_per_g_K": 0.494, "mean_on_site_force_constant_N_per_m": {"Ba": 92, "Ga": 383, "F": 121}, "rms_displacement_along_one_axis_at_298_K_Å": {"Ba": 0.098, "Ga": 0.086, "F": 0.119}, "rms_displacement_along_one_axis_at_0_K_Å": {"Ba": 0.039, "Ga": 0.039, "F": 0.065}, "rms_displacement_by_axis_at_298_K_Å": {"Ba": {"a": 0.104, "b": 0.098, "c": 0.092}, "Ga": {"a": 0.09, "b": 0.087, "c": 0.08}, "F": {"a": 0.123, "b": 0.12, "c": 0.113}}}, "ground_state": {"method": "r²SCAN", "program": "dft", "energy_above_hull_meV_per_atom": 0, "magnetic_order": "none"}, "notes_on_the_results": {"notes": ["The zone's boundary is listed only where a wave doubles the cell. The softest mode there has 43% of its kinetic energy on Ba, 33% on F and 24% on Ga.", "The remaining notes are on the crystal's structure and ground state.", "Learned potentials relaxed some other structures of this formula and put them higher, and DFT didn't calculate them, so one may still be lower."]}, "run_times": {"this_property": ["r²SCAN single point (28 atoms, 32 k-points): 43 s on 4 vCPUs (AMD EPYC).", "r²SCAN single point, 191 runs: from 10 s (28 atoms, 32 k-points) to 37 s (56 atoms, 16 k-points) on 16 vCPUs (AMD EPYC), summing to 64 min.", "r²SCAN DFPT permittivity and Born charges with their ground state (28 atoms, 24 k-points, further k-points of its own for the field's response): 21 s on 16 vCPUs (AMD EPYC).", "phonopy, phonon spectrum and thermal properties from given force constants (28 atoms): 6 s on 4 vCPUs (AMD EPYC).", "phonopy, phonon density of states from given force constants (28 atoms): 3 s on 4 vCPUs (AMD EPYC).", "phonopy, phonon dispersion from given force constants (28 atoms): 3 s on 4 vCPUs (AMD EPYC).", "Together these used 17 vCPU-hours."]}}